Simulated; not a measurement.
{"step": "(Cp)* → cyclo[CCHCHCHCH]* + H*", "covered_by": "Co(Cp)*, 3 in the cell, or 2.0 a nm²", "abbreviations": {"Cp": "cyclopentadienyl, C5H5"}, "face": "CoSi₂(111)", "about": "Part of a network of reactions for the thermal atomic layer deposition of CoSi2 on itself. The slab was cut from the crystal at rev-vdW-DF2's lattice (a = 5.349 Å), and is 10.7 Å thick, with its lowest 50% of atoms held and Si outermost. In rev-vdW-DF2 it had the lowest surface energy of 18 endings of 9 low-index faces that aren't polar, each in its smallest cell, at chemical potentials midway between those of the film's equilibria with its two neighbouring solids. In rev-vdW-DF2's tests of this slab with Cl, CO and an adatom, a finer k-mesh than the energies' moved an energy of adsorption by up to 0.02 eV (1.6%), a wider cell (where the site was the same) by 0.01 eV (1.2%), and more held layers by 0.09 eV (7.5%), where the percentages are of those energies' mean size.", "method": "Plane-wave PAW DFT in our DFT code. rev-vdW-DF2 made the structures and vibrations, from starts that learned potentials proposed, and r²SCAN+rVV10, optB88-vdW and RPBE are single points on those structures. optB88-vdW is close kin to rev-vdW-DF2, so their agreement shows little. RPBE has no dispersion, so it binds large fragments too weakly, to the slab and to each other. A star marks what is adsorbed. Energies are electronic, with no zero-point energy unless they say so. PET-MAD ran with D3 dispersion. The slab is Co48Si96, with its lowest 72 atoms held, in a cell of 1.49 nm² by 30 Å, with a dipole correction. Its k-mesh is 2×2 shifted for structures and 3×3 shifted for energies, which are extrapolated from a Gaussian smearing of 0.2 eV. Each energy had a search for lower electronic states. rev-vdW-DF2's also tested for a magnet, and the other methods have spin only where it found one. In a bond or a structure the slab's atoms are marked (s) and the layer's (l), and z is from the slab's highest atom under the layer alone. Atoms count as bonded within 1.22 times the sum of their covalent radii plus 0.1 Å, and hollows of different stacking aren't told apart. Wavenumbers are with the slab held still, so by the reduced mass the stretch of a bond to one of its atoms is too low, by up to about half where that atom is much the lighter. The layer is held still too, so the stretch of a heavy atom's bond to one of its light atoms can be several times too low. The layer's copies are spectators, and whatever the equation names is added to them. Every structure has that same count, which stay whole on the slab but are arranged anew, and its energy is taken against the layer alone, as its own search arranged it, which needn't be the lowest way. What is added can squeeze the spectators into the rest of a small cell, which can cost more than on a wide face at this coverage. Only a metal atom that is added, bare or in a complex, may bond to spectators, and not if one of its ligands is their like. Any other bond to one counts as another species, and so as another step. Whether such a layer would form, or last at a process's temperature, isn't tested here. Each reactant and product is at its lowest found, in a cell of its own with the whole layer.", "the_layer_alone_in_rev-vdW-DF2": {"copies_by_their_bonds": {"Co to 3 Co and 4 Si": 3}}, "search": "The learned potential PET-MAD began 18 scans and 40 guesses with the bonds half made, tried tops in 80 further arrangements of the spectators, and refined the lowest. DFT tried 3 of its lowest paths, and a lower one may exist. Moves between sites, of the spectators too, are taken to be faster than the step.", "known_errors": ["Against 15 barriers of small molecules on Ru, Rh, Ir and NiAl, derived from measurements (three are those of functionals that match molecular beams, one of them RPBE), the mean absolute error was 0.41 eV (46% of the mean size) in rev-vdW-DF2, 0.50 (55%) in r²SCAN+rVV10, 0.35 (39%) in optB88-vdW and 0.16 (18%) in RPBE. On average rev-vdW-DF2 put the 7 from the gas 0.56 eV (77%) too low, the 5 splittings on the surface 0.29 eV (31%) too low and the 3 recombinations 0.28 eV (22%) too high. In rev-vdW-DF2, 29 differences between them of over 0.2 eV (0.87 on average) were 58% off, and 86% had the right sign. So rev-vdW-DF2 missed our pass mark (0.2 eV and 25%, with differences under 50% off and 85% right in sign). RPBE met it. Trends between faces are barely tested. No measured case had a halogen, a precursor or a large ligand, or was on Mo or a silicide.", "That check is of clean faces. Among spectators only two values were checked, water's binding among O on Ru and CO's barrier to burning among O on Rh (with 0.44 of a layer, against the measured 0.5), and the mean absolute error was 0.18 eV (20% of the mean size) in rev-vdW-DF2, 0.33 (37%) in r²SCAN+rVV10, 0.18 (21%) in optB88-vdW and 0.27 (30%) in RPBE. These are too few for a pass.", "A lower arrangement may exist. A fragment that is no step's reactant has seldom had such a start.", "Of 161 random states and tops on covered faces, a search twice as long from another seed found one lower by over 0.1 eV for 29 (18%), by 1.12 eV at most, and only a higher one for 25. It found one for 1 of the 2 that had none.", "In 14 random cases with no spin in the narrower cells, VASP's r²SCAN+rVV10 gave the saddles' heights over their two ends within 0.008 eV of this program's on average (1.0% of their mean size), and 0.04 eV at worst."], "outcome": "The top is a saddle that was converged on DFT's forces, with a negative curvature along its mode. DFT relaxations from its two sides gave the structures before and after it. Those could stop at 0.05 eV/Å, so either may be a shelf and no true minimum.", "top_above_the_reactants_eV": {"covered": {"rev-vdW-DF2": 0.47, "r²SCAN+rVV10": 0.32, "optB88-vdW": 0.61, "RPBE": 0.55, "range": "0.29 eV, 59% of their mean size (0.29 eV without RPBE)"}, "clean": {"rev-vdW-DF2": 0.85, "r²SCAN+rVV10": 0.95, "optB88-vdW": 0.81, "RPBE": 0.66}}, "top_above_the_products_eV": {"covered": {"rev-vdW-DF2": 0.71, "r²SCAN+rVV10": 0.77, "optB88-vdW": 0.71, "RPBE": 0.55, "range": "0.22 eV, 32% of their mean size (0.06 eV without RPBE)"}, "clean": {"rev-vdW-DF2": 0.96, "r²SCAN+rVV10": 1.09, "optB88-vdW": 0.95, "RPBE": 0.81}}, "reaction_energy_eV": {"covered": {"rev-vdW-DF2": -0.23, "r²SCAN+rVV10": -0.46, "optB88-vdW": -0.1, "RPBE": 0.0, "range": "0.46 eV, 233% of their mean size (0.36 eV without RPBE)", "signs": "too near zero to tell"}, "clean": {"rev-vdW-DF2": -0.11, "r²SCAN+rVV10": -0.14, "optB88-vdW": -0.13, "RPBE": -0.15}}, "rise_of_the_top_from_the_clean_face_eV": {"rev-vdW-DF2": -0.02, "r²SCAN+rVV10": 0.02, "optB88-vdW": -0.11, "RPBE": 0.35, "range": "0.46 eV, 368% of their mean size (0.13 eV without RPBE)", "signs": "differ, but only by RPBE's"}, "rates": {"about": "By transition-state theory, at kT/h over the highest in free energy of the top and the two sides, with no tunnelling, diffusion or count of equivalent paths. Where two fragments meet, a constant is per site, and is to be multiplied by both coverages. The adsorbate's atoms vibrate harmonically on a rigid slab, with imaginary modes and those under 50 cm⁻¹ raised to that, which understates the entropy of what is loosely bound. They leave out the layer's own vibrations and the entropy of its arrangements.", "°C": [200, 300, 400], "forward": {"rev-vdW-DF2_zero_point_change_to_the_top_eV": -0.15, "rev-vdW-DF2_prefactor_over_the_top_at_300_°C_per_s": "4.6e+12", "log10_rate_constant_per_s": {"rev-vdW-DF2": [9.2, 9.9, 10.3], "r²SCAN+rVV10": [10.8, 11.2, 11.5], "optB88-vdW": [7.7, 8.7, 9.3], "RPBE": [8.3, 9.2, 9.7], "range": [3.1, 2.5, 2.2], "range_without_RPBE": [3.1, 2.5, 2.2]}}, "backward": {"rev-vdW-DF2_zero_point_change_to_the_top_eV": -0.03, "rev-vdW-DF2_prefactor_over_the_top_at_300_°C_per_s": "1.2e+13", "log10_rate_constant_per_s": {"rev-vdW-DF2": [5.8, 7.1, 8.1], "r²SCAN+rVV10": [5.1, 6.6, 7.6], "optB88-vdW": [5.7, 7.1, 8.0], "RPBE": [7.5, 8.5, 9.2], "range": [2.4, 1.9, 1.6], "range_without_RPBE": [0.7, 0.5, 0.5]}}}, "in_rev-vdW-DF2": {"apart": {"(Cp)*": "C to 1 Si", "cyclo[CCHCHCHCH]*": "C to 1 Co and 1 Si; C to 1 Si", "H*": "H to 1 Co and 1 Si"}, "along_the_path": {"before": {"eV_against_the_top_on_the_structures_mesh": -0.14, "parting_C7–H8_Å": 1.19, "bonded": "C to 1 Co and 1 Si; H to 1 Co"}, "top": {"eV_against_the_top_on_the_structures_mesh": 0.0, "parting_C7–H8_Å": 1.53, "bonded": "C to 1 Co and 1 Si; H to 1 Co"}, "after": {"eV_against_the_top_on_the_structures_mesh": -0.24, "parting_C7–H8_Å": 2.26, "bonded": "C to 1 Co and 1 Si; H to 1 Co and 1 Si"}}, "at_the_top": {"bonds_to_the_slab_Å": {"C7–Si(s)": [1.91], "C7–Co(s)": [2.15], "H8–Co(s)": [1.55]}, "own_bonds_Å": {"C1–C3": 1.45, "C3–C5": 1.37, "C5–C7": 1.48, "C1–C9": 1.37, "C7–C9": 1.47}, "bader_charge_e": -0.96, "bader_charges_e": {"C1": -0.06, "C3": -0.06, "C5": -0.06, "C7": -0.73, "C9": -0.07}, "work_function_eV": {"the_layer_alone": 3.47, "with_it": 3.65}, "wavenumbers_cm-1": "747i 76 82 143 202 238 308 453 586 633 709 731 809 839 868 878 975 1025 1058 1113 1148 1269 1370 1402 1505 1734 3089 3106 3115 3128", "to_the_nearest_spectators_Å": ["H10–H(l) 2.21", "C9–H(l) 2.66", "H8–H(l) 3.95"], "structure_Å": "C1 0.00 0.00 3.71; H2 -0.05 0.67 4.58; C3 -0.09 -1.44 3.77; H4 -0.21 -2.03 4.68; C5 -0.02 -1.94 2.49; H6 -0.05 -2.98 2.19; C7 0.10 -0.81 1.55; H8 1.53 -1.18 1.14; C9 0.12 0.38 2.40; H10 0.19 1.39 2.00; Co(s) 1.17 -0.79 -0.32; Si(s) -1.16 -0.77 0.10; H(l) -1.04 2.96 2.94; H(l) 2.65 0.97 2.98; H(l) 5.08 -0.93 2.83"}}, "notes": ["Some of the clean face's values are from a cell of another width."], "run_times": ["a search for a fragment's layers with the learned potential PET-MAD (232 atoms): 5,628 s on 16 vCPUs (AMD EPYC).", "anneals by molecular dynamics, and relaxations with a learned potential, and not DFT (177 atoms): 134 s on one shared H100.", "relaxations with a learned potential, and not DFT (177 atoms): 2 s on one shared H100.", "rev-vdW-DF2 relaxation of a slab in our DFT code, 4 runs (177 atoms): 290 to 599 s each on 16 vCPUs (AMD EPYC).", "rev-vdW-DF2 single point on a slab in our DFT code, with a search for lower electronic states, 3 runs (177 to 187 atoms): 96 to 917 s each on 16 vCPUs (AMD EPYC).", "a search for a fragment's poses with the learned potential PET-MAD (154 atoms): 1,561 s on 16 vCPUs (Intel Xeon).", "a search for a step's saddles with the learned potential PET-MAD, 2 runs (154 to 187 atoms): 1,528 to 4,191 s each on 16 vCPUs (Intel Xeon).", "a search for a fragment's poses among spectators with the learned potential PET-MAD (187 atoms): 1,033 s on 16 vCPUs (Intel Xeon).", "rev-vdW-DF2 search for a saddle and its ends in our DFT code, with the learned potential PET-MAD choosing the steps (187 atoms): 6,172 s on 16 vCPUs (Intel Xeon).", "r²SCAN+rVV10 single point on a slab in our DFT code, with a search for lower electronic states, 2 runs (177 to 187 atoms): 376 to 1,129 s each on 16 vCPUs (AMD EPYC, Intel Xeon).", "optB88-vdW single point on a slab in our DFT code, with a search for lower electronic states, 2 runs (177 to 187 atoms): 100 to 115 s each on 16 vCPUs (AMD EPYC).", "RPBE single point on a slab in our DFT code, with a search for lower electronic states, 2 runs (177 to 187 atoms): 77 to 108 s each on 16 vCPUs (AMD EPYC).", "rev-vdW-DF2 force constants of an adsorbate by finite differences in our DFT code, 2 runs (187 atoms): 902 to 1,054 s each on 16 vCPUs (AMD EPYC)."]}